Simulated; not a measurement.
{"formula": "Cd(H2PO3)2·H2O", "space_group": "P-1", "property": "dielectric response", "method": {"name": "r²SCAN perturbation theory for the field, and r²SCAN+rVV10 finite displacements for the vibrations, at 0 K", "program": "dft"}, "notes": ["Any group that turns in the real crystal, and would add to the static permittivity, is held here in one orientation.", "The indices and the reflectance, at normal incidence, hold well below the gap and above the vibrations, and the polarisability is by Clausius and Mossotti's relation. A single permittivity is a mean over directions, and the single index and the reflectance follow from the mean electronic permittivity. The principal indices are listed lowest first, and the birefringence is their spread.", "Tensors have x along a and y in the plane of a and b, and a Born tensor is that of the atom at its site's listed position, with a row for each direction of the field. An element's sites are numbered in the structure's order.", "The listed frequencies are harmonic, at Γ and transverse, with each degenerate set given once. Stability away from Γ wasn't calculated.", "The remaining notes are on the crystal's structure and ground state.", "The gap in r²SCAN+rVV10 is typically 20 to 30% too narrow, by our tests."], "caution": "Some of these results are doubtful; see the notes after them.", "structure": {"cell": {"a": 6.739, "b": 7.369, "c": 7.902, "alpha": 113.59, "beta": 111, "gamma": 94.9}, "sites": [["Cd", "2i", 0.0706, 0.2651, 0.3712], ["H", "2i", 0.1368, 0.8435, 0.0646], ["H", "2i", 0.1357, 0.4377, 0.9404], ["H", "2i", 0.31, 0.7698, 0.9758], ["H", "2i", 0.3714, 0.9501, 0.5994], ["H", "2i", 0.3944, 0.2551, 0.1264], ["H", "2i", 0.4841, 0.3104, 0.6987], ["P", "2i", 0.188, 0.2582, 0.8401], ["P", "2i", 0.3888, 0.7477, 0.5311], ["O", "2i", -0.0018, 0.0799, 0.7678], ["O", "2i", 0.1577, 0.7758, 0.9397], ["O", "2i", 0.1908, 0.6217, 0.5213], ["O", "2i", 0.2508, 0.2716, 0.6788], ["O", "2i", 0.3686, 0.6744, 0.3094], ["O", "2i", 0.3888, 0.2529, 0.3262], ["O", "2i", 0.4083, 0.2571, 0.0043]], "relaxed_in": "r²SCAN+rVV10", "starting_structure": "a measured one from the Crystallography Open Database"}, "values": {"static_permittivity": 6.01, "electronic_permittivity": 2.59, "ionic_permittivity": 3.42, "refractive_index": 1.61, "principal_refractive_indices": [1.58, 1.599, 1.649], "birefringence": 0.07, "reflectance_below_the_gap": 0.055, "electronic_polarisability_Å3_per_formula_unit": 13.4, "static_permittivity_tensor": [[6.04, 0.87, -0.31], [0.87, 6.5, -0.53], [-0.31, -0.53, 5.49]], "electronic_permittivity_tensor": [[2.69, 0.05, -0.04], [0.05, 2.53, -0.04], [-0.04, -0.04, 2.56]], "born_charges_e": [{"site": "Cd", "mean": 2.46, "tensor": [[2.51, 0.08, 0], [-0.1, 2.52, 0.01], [0.07, 0.09, 2.36]]}, {"site": "H1", "mean": 0.62, "tensor": [[0.85, 0.02, -0.48], [0.08, 0.38, -0.02], [-0.45, 0.04, 0.62]]}, {"site": "H2", "mean": -0.15, "tensor": [[-0.19, -0.03, 0.01], [-0.06, -0.11, 0.02], [-0.02, 0.03, -0.16]]}, {"site": "H3", "mean": 0.55, "tensor": [[0.94, -0.11, 0.02], [-0.1, 0.43, 0.04], [0.15, 0, 0.29]]}, {"site": "H4", "mean": -0.2, "tensor": [[-0.22, -0.03, -0.01], [-0.05, -0.19, 0.02], [-0.01, 0, -0.18]]}, {"site": "H5", "mean": 0.82, "tensor": [[0.32, 0.11, -0.17], [0.24, 0.64, -0.51], [-0.46, -0.59, 1.5]]}, {"site": "H6", "mean": 0.88, "tensor": [[1.82, 0.23, -0.07], [0.43, 0.44, 0], [-0.44, -0.06, 0.36]]}, {"site": "P1", "mean": 2.87, "tensor": [[2.88, 0.56, 0.16], [0.66, 2.6, -0.41], [0.23, -0.52, 3.13]]}, {"site": "P2", "mean": 2.85, "tensor": [[3.46, 0.33, 0.13], [0.36, 2.28, -0.46], [0.28, -0.36, 2.81]]}, {"site": "O1", "mean": -1.59, "tensor": [[-1.59, -0.6, -0.09], [-0.48, -1.87, -0.33], [-0.03, -0.37, -1.3]]}, {"site": "O2", "mean": -1.12, "tensor": [[-1.26, 0.1, 0.22], [0.07, -0.95, 0.13], [0.08, 0.05, -1.14]]}, {"site": "O3", "mean": -1.64, "tensor": [[-2.24, -0.6, -0.02], [-0.48, -1.7, -0.18], [-0.01, -0.13, -0.98]]}, {"site": "O4", "mean": -1.71, "tensor": [[-1.99, -0.33, 0.38], [-0.48, -1.31, 0.51], [0.69, 0.51, -1.82]]}, {"site": "O5", "mean": -1.47, "tensor": [[-1.84, -0.16, 0.61], [-0.32, -0.89, 0.23], [0.56, 0.16, -1.68]]}, {"site": "O6", "mean": -1.66, "tensor": [[-2.04, 0.23, -0.36], [0.12, -1.17, 0.4], [-0.28, 0.47, -1.77]]}, {"site": "O7", "mean": -1.51, "tensor": [[-1.4, 0.19, -0.33], [0.11, -1.09, 0.54], [-0.36, 0.68, -2.03]]}], "infrared_active_frequencies_cm-1": [85, 98, 109, 111, 129, 132, 146, 159, 183, 208, 226, 250, 266, 287, 339, 399, 437, 463, 487, 502, 532, 544, 655, 682, 792, 876, 912, 954, 980, 1003, 1026, 1043, 1051, 1081, 1115, 1159, 1299, 1311, 1615, 2500, 2547, 2741, 2901, 3447, 3609], "permittivity_that_each_adds": [0.13, 0.24, 0.2, 0.48, 0.29, 0.14, 0.06, 0.12, 0.01, 0.21, 0.18, 0.03, 0.05, 0.11, 0.02, 0.08, 0.01, 0.06, 0.19, 0.06, 0.06, 0.03, 0.07, 0.03, 0.04, 0.0, 0.04, 0.02, 0.03, 0.01, 0.08, 0.02, 0.01, 0.03, 0.06, 0.06, 0.02, 0.01, 0.0, 0.0, 0.0, 0.06, 0.03, 0.01, 0.01], "other_optical_frequencies_cm-1": [54, 64, 83, 83, 92, 94, 115, 123, 125, 143, 164, 182, 204, 220, 249, 262, 274, 342, 402, 438, 462, 489, 517, 545, 559, 652, 708, 808, 866, 914, 955, 982, 1002, 1043, 1050, 1055, 1075, 1126, 1145, 1297, 1317, 1614, 2504, 2544, 2734, 2909, 3436, 3609], "highest_polar_longitudinal_frequency_cm-1": 3630}, "ground_state": {"method": "r²SCAN+rVV10", "program": "dft", "energy_above_hull_meV_per_atom": 9, "magnetic_order": "none"}, "notes_on_the_results": {"notes": ["Light that passes straight through the layers has indices of 1.585 and 1.644, which differ by 0.059.", "For a field straight across the layers the static permittivity is 5.49. Of the 3.42 that the ions add to the mean permittivity, 0.48 comes from the vibration at 111 cm⁻¹ (kinetic energy 71% O and 22% Cd) and 0.29 from that at 129 cm⁻¹ (67% O, 18% Cd and 13% P). The lowest vibration that adds 0.1 or more is at 85 cm⁻¹ (75% O and 15% Cd), and adds 0.13. The polar vibrations' mean frequency, weighted by what each adds and taken over inverse squares, is 153 cm⁻¹.", "The lowest optical vibration's kinetic energy is 54% O, 29% Cd and 14% P, and the highest one's 94% H.", "A proton lies in a short hydrogen bond, which harmonic vibrations describe poorly.", "The structure's symmetry forbids piezoelectricity."], "on_the_method": {"known_error": "In our tests against measurements, in r²SCAN, electronic permittivities of main-group and closed-shell compounds were typically 4% too high (65 crystals), and static ones under 20 were 4% off (85, mostly measured at room temperature), but no tested crystal was molecular or hydrogen-bonded."}}, "run_times": {"this_property": ["r²SCAN+rVV10 finite-difference Γ-point phonons with their ground state (32 atoms, 36 k-points): 12 min on 16 vCPUs (AMD EPYC).", "r²SCAN DFPT permittivity and Born charges with their ground state (32 atoms, 36 k-points, further k-points of its own for the field's response): 30 s on 16 vCPUs (Intel Xeon).", "Together these used 3.4 vCPU-hours."]}}